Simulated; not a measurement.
{"formula": "Cs6CaCl8", "space_group": "R-3", "property": "effective masses", "method": {"name": "r²SCAN+rVV10 without spin–orbit coupling or phonons, as the bare bands' conductivity masses, averaged over each edge's carriers at 300 K", "program": "The DFT code and BoltzTraP2 26.3.1", "known_error": "We have no test on bands as narrow as its holes', whose masses depend strongly on the functional, and whose real carriers often hop as small polarons, while in our tests the electrons' masses of 12 semiconductors were 8% off HSE06's."}, "notes": ["A carrier's mass is the harmonic mean over directions.", "The distance to the next band is the least at one k-point, among the states within 0.1 eV of the edge.", "Spin–orbit coupling splits a degenerate valence top, and can make the holes' density-of-states mass lighter.", "Coordinates of k are in the reciprocal axes of the conventional cell.", "The remaining notes are on the crystal's structure and ground state.", "The gap of a halide in r²SCAN+rVV10 is typically 25 to 35% too narrow, by our tests."], "structure": {"cell": {"a": 9.832, "c": 19.761}, "sites": [["Cs", "18f", 0.0192, 0.4121, 0.9156], ["Ca", "3a", 0, 0, 0], ["Cl", "6c", 0, 0, 0.3461], ["Cl", "18f", 0.0084, 0.2363, 0.078]], "relaxed_in": "r²SCAN+rVV10", "starting_structure": "a calculated one from the Alexandria database"}, "values": {"electron_mass_mₑ": 0.52, "electron_masses_by_direction_mₑ": {"in the ab plane": 0.52, "along c": 0.51}, "electron_density_of_states_mass_mₑ": 0.5, "effective_density_of_conduction_states_at_300_K_per_cm3": 9e+18, "conduction_bottom_at": "Γ", "distance_to_the_next_conduction_band_eV": 0.88, "hole_mass_mₑ": 9.5, "hole_masses_by_direction_mₑ": {"in the ab plane": 7.3, "along c": 23}, "hole_density_of_states_mass_mₑ": 12, "effective_density_of_valence_states_at_300_K_per_cm3": 1e+21, "valence_top_at": "zone-boundary point k = (0, 0, 1.5)", "distance_to_the_next_valence_band_eV": 0.0}, "ground_state": {"method": "r²SCAN+rVV10", "program": "dft", "energy_above_hull_meV_per_atom": 38, "magnetic_order": "none"}, "notes_on_the_results": {"notes": ["Two bands meet at the valence top, to within 5 meV."]}, "run_times": {"this_property": ["r²SCAN+rVV10 single point with band energies, 5 runs (15 atoms, 3×3×3 k-mesh): from 5 s (bands at 23 k-points) to 26 s (bands at 320 k-points) on 16 vCPUs (AMD EPYC), summing to 85 s.", "BoltzTraP2, band interpolation and Boltzmann transport (15 atoms, 11 bands, 287 irreducible k-points): 5 s on 4 vCPUs (AMD EPYC).", "Together these used 23 vCPU-minutes."]}}